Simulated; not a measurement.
{"formula": "SrSnF6", "space_group": "Fm-3m", "property": "point defect", "of": {"defect": "interstitial H"}, "method": {"name": "r²SCAN supercell at one k-point, searched from several starting structures in PBEsol, relaxed in VASP, given its energies by single points in our DFT code, corrected for its size, and set against HSE06's band edges", "program": "VASP 6.6.1 for the supercells' structures, with our DFT code for their energies, our DFT code for the band edges and the permittivity, and pydefect 0.10.1 for the correction", "known_error": "Hydrogen's levels were 0.07 eV from measured ones on average in eight semiconductors, though in wide gaps it came out deep where a shallow state is also seen; formation energies were 0.5 eV off for Schottky and Frenkel pairs, nearly all in halides, and a like calculation of neutral oxygen vacancies was 0.8 eV off. All those tests but the oxygen vacancies' had VASP's energies for the supercells, and not our DFT code's. The cells weren't relaxed again in our DFT code, which would usually change the energies only slightly. A capture's relaxation and emission peak are more sensitive to that."}, "notes": ["Charges from +1 to −1 were calculated, in a supercell of 48 atoms whose images lie 10.7 Å apart. There, at one mean-value k-point, away from Γ, VASP relaxed eight defect structures with PBEsol, and then, with r²SCAN, the best at each charge that the defect held. A relaxation stops, often at its first step in the second functional, once it is predicted to gain under 4 meV more in the first or 8 meV in the second, and that gain is counted. One that runs out of steps may have up to 50 meV left. The size correction (after Kumagai and Oba) uses a static permittivity of 4.3.", "Only its likeliest places were calculated, so a lower one may have been missed. Only the nearest neighbours are listed, so longer bonds may be left out. HSE06 often makes so wide a gap too narrow, by a few tenths of an eV or, in the widest, by over 2 eV, so levels may lie further from one edge or both than is given, and one just inside the true gap may be missed. The edges' error also passes into the formation energies of charged states, and of those with a shallow or localised carrier.", "The remaining notes are on the crystal's structure and ground state.", "The gap of a halide in r²SCAN is typically 25 to 35% too narrow, by our tests."], "caution": "Some of these results are doubtful; see the notes after them.", "structure": {"cell": {"a": 8.756}, "sites": [["Sr", "4a", 0, 0, 0], ["Sn", "4b", 0.5, 0.5, 0.5], ["F", "24e", 0.275, 0, 0]], "relaxed_in": "r²SCAN", "starting_structure": "a calculated one, made by putting other elements into a structure from the Materials Project or the Crystallography Open Database and relaxing it with the learned potential PET-OMat"}, "values": {"host_band_gap_eV": 8.1, "stable_charges": [1, -1], "transition_levels": [{"charges": "+1/-1", "above_valence_band_eV": 6.04, "below_conduction_band_eV": 2.06}], "formation_energy_with_fermi_level_at_valence_band_top_eV": {"+1": -3.37, "0": 2.8, "-1": 8.7}, "formation_energy_with_fermi_level_in_mid_gap_eV": 0.68, "growth_for_these_energies": {"favours_the_defect": "most", "chemical_potentials_from_elements_at_0_K_eV": {"H": -0.71}, "in_equilibrium_with": ["H₂ gas at 1000 K and 1 bar"]}, "capture_of_a_carrier": {"charge_before": -1, "captures": "hole", "zero_phonon_line_eV": 5.9, "relaxation_energy_eV": 3.23, "mean_phonon_energy_meV": null, "huang_rhys_factor": null, "classical_barrier_to_nonradiative_capture_eV": null, "emission_peak_if_radiative_eV": 2.67, "emission_width_at_300_K_eV": 1.08}}, "ground_state": {"method": "r²SCAN", "program": "our DFT code", "energy_above_hull_meV_per_atom": 16, "magnetic_order": "none"}, "notes_on_the_results": {"notes": ["Aligned by the mean electrostatic potential, HSE06's valence-band top lies 1.13 eV below r²SCAN's, and its conduction-band bottom 0.24 eV above r²SCAN's, whose gap is 6.72 eV with the supercell's settings. These values leave out spin–orbit coupling, which hardly changes the ground state's gap. Unless it is said below, a deep level stays put while those edges move, so its depth changes by that edge's shift.", "The formation energies and levels are from single points in our DFT code with r²SCAN, at the same k-point, on the structures that VASP relaxed: the perfect cell's and the defect's at charges of +1, 0 and −1. The elements' energies are our DFT code's too, as the chemical potentials are. The structures, the spins, the orbitals that decide which states count and the relaxation that follows a capture are VASP's. So are r²SCAN's own gap and band edges above, and the energy by which the perfect crystal traps a carrier, which therefore compares only roughly with the energies here.", "The level (+1/−1) takes more than one electron at once (negative U), and there the charge 0 lies 0.13 eV higher.", "At a charge of +1, it has 2 F at 1.13 to 1.19 Å. At a charge of −1, it has 1 Sn at 1.71 Å, and 3 F atoms have moved 0.6 to 0.7 Å away from it.", "At a charge of −1 the defect can capture a hole from the valence-band top, which frees 5.90 eV. The atoms then rearrange, by 12.8 amu^½ Å in mass-weighted distance, and give 3.23 eV to phonons, so the emission peaks at 2.67 eV. Of that relaxation, 0.61 eV is the correction for the cell's size, mostly for the ions' polarisation beyond it. The motion and its forces are only those within the cell. An atom moves by 1.5 Å or more, so that distance is too long if a like site lies nearer. By the forces that set off that motion, the phonons' mean energy is 46 meV, and so the Huang–Rhys factor is 70. That makes the band 0.91 eV wide at half its height in the cold, and 1.08 eV at 300 K. The two states' parabolas cross 0.55 eV up, which is the classical barrier to capture without light. Any error in HSE06's gap passes into these energies. This capture is at the level (0/−1), 5.90 eV above the valence-band top and 2.19 eV below the conduction-band bottom. That isn't among the levels above, since the state at a charge of 0 misses being stable by 0.13 eV where it comes nearest. In that state, with one unpaired electron and 55% of the atoms' spin on one Sn, it has 1 F at 0.98 Å, and one F atom has moved 1.4 Å towards it. One pair of parabolas doesn't describe so long a move, so the phonons' energy, the Huang–Rhys factor and the barrier can't be trusted. The hole is taken from its band's edge, though by this method it first traps itself in this crystal, by 1.79 eV, which would lower the zero-phonon line by as much. In our tests in GaN, this method's emission peaks were 0.15 to 0.9 eV too low.", "At a charge of −1 at least one starting structure didn't settle, or rearranged the whole cell, and is left out.", "H₂ is taken as no richer than at 1000 K and 1 bar, and all else is at 0 K. Steam and hydrogen's other gaseous compounds are counted only as solids at 0 K, so in a crystal that hydrogen reduces easily the true formation energy is higher. With the Fermi level less than 3.37 eV above the valence-band top its energy is below zero, so it would form until it had pushed the Fermi level back.", "The remaining notes are on the crystal's structure and ground state.", "The crystal lies 16 meV per atom above another structure of this formula, one from our own calculations in space group P4_2/m."]}, "run_times": {"this_property": ["Our DFT code, HSE06 single point (8 atoms, 3×3×3 k-mesh): 7 s on 16 vCPUs (AMD EPYC).", "Our DFT code, r²SCAN single point with band energies (8 atoms, 5×5×5 k-mesh, bands at 4 k-points): 7 s on 4 vCPUs (AMD EPYC).", "Our DFT code, r²SCAN DFPT Γ-point phonons, permittivity and Born charges with their ground state (8 atoms, 4×4×4 k-mesh, further k-points of its own for the field's response): 36 s on 4 vCPUs (AMD EPYC).", "pydefect, finite-size charge corrections, 9 runs: 1 to 3 s each on 4 vCPUs (AMD EPYC), summing to 19 s.", "Our DFT code, r²SCAN single point, 4 runs (1 k-point): from 26 s (49 atoms, charged cell) to 46 s (49 atoms, spin-polarised) on 4 vCPUs (Intel Xeon), summing to 2.1 min.", "Its runs, timed or not, include those on the perfect crystal, and any on an element, but not those behind its hull of competing phases."]}}